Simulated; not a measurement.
{"formula": "AgSbS2", "space_group": "C2/c", "property": "point defect", "of": {"defect": "interstitial H"}, "method": {"name": "HSE06 supercell at one k-point, with the atoms held where r²SCAN left them after a search in PBEsol, and corrected for its size", "program": "VASP 6.6.1, with our DFT code for the band gap and the permittivities, and pydefect 0.10.1 for the correction", "known_error": "Hydrogen's levels were 0.09 eV from measured ones on average in eight semiconductors."}, "notes": ["Charges from +1 to −1 were calculated, in a supercell of 80 atoms whose images lie 12.8 Å apart. There, at one mean-value k-point, away from Γ, VASP relaxed 13 defect structures with PBEsol, and then, with r²SCAN, the best at each charge that the defect held. A relaxation stops, often at its first step in the second functional, once it is predicted to gain under 4 meV more in the first or 8 meV in the second, and that gain is counted. One that runs out of steps may have up to 50 meV left. The size correction (after Kumagai and Oba) uses a static permittivity of 11 to 21 by axis.", "Only its likeliest places were calculated, so a lower one may have been missed. Only the nearest neighbours are listed, so longer bonds may be left out.", "The remaining notes are on the crystal's structure and ground state.", "r²SCAN puts Cu's and Ag's filled d levels too high, so such a compound's gap is typically 0.6 to 1.1 eV too narrow, and can close."], "caution": "The crystal's structure or ground state is in some doubt; see the notes after the results.", "structure": {"cell": {"a": 12.796, "b": 4.627, "c": 13.274, "beta": 98.65}, "sites": [["Ag", "4a", 0, 0, 0], ["Ag", "4e", 0, 0.4918, 0.25], ["Sb", "8f", 0.2451, 0.0244, 0.8722], ["S", "8f", 0.1087, 0.3075, 0.4142], ["S", "8f", 0.1439, 0.1522, 0.699]], "relaxed_in": "r²SCAN", "starting_structure": "a measured one from the Crystallography Open Database"}, "values": {"host_band_gap_eV": 2.12, "stable_charges": [1, -1], "transition_levels": [{"charges": "+1/-1", "above_valence_band_eV": 1.44, "below_conduction_band_eV": 0.68}]}, "ground_state": {"method": "r²SCAN", "program": "our DFT code", "energy_above_hull_meV_per_atom": 0, "magnetic_order": "none"}, "notes_on_the_results": {"notes": ["VASP then ran HSE06 on four of the defect's structures and on the perfect cell, with the atoms held. Those are the states that were stable in r²SCAN or might become so, and the hybrid hasn't tested any other charge. The valence-band top is the perfect cell's highest level, moved by r²SCAN's step from its k-point to the true top, and the gap of 2.1 eV is HSE06's by our DFT code. These values leave out spin–orbit coupling, which narrows the ground state's gap by 0.03 eV.", "As the Fermi level rises through the gap, the defect's charge goes from +1 to −1. (+1/−1) lies 1.44 eV above the valence-band top and 0.68 eV below the conduction-band bottom. It takes more than one electron at once (negative U), and there the charge 0 lies 0.37 eV higher.", "Counting from the valence-band top, the study from r²SCAN's energies, in the same gap, has (+1/−1) at 1.40 eV.", "At a charge of +1, it has 1 S at 1.37 Å. At a charge of −1, it has 1 Sb at 1.72 Å, and one S atom has moved 1.0 Å away from it.", "The remaining notes are on the crystal's structure and ground state.", "Learned potentials relaxed some other structures of this formula and put them higher, and DFT didn't calculate them, so one may still be lower."]}, "run_times": {"this_property": ["Our DFT code, r²SCAN single point (16 atoms, 30 k-points): 12 s on 4 vCPUs (AMD EPYC).", "Our DFT code, HSE06 single point with band energies (16 atoms, 30 k-points, bands at 4 k-points): 2.3 min on 16 vCPUs (AMD EPYC).", "Our DFT code, r²SCAN single point with band energies (16 atoms, 60 k-points, bands at 4 k-points): 20 s on 4 vCPUs (AMD EPYC).", "Our DFT code, r²SCAN DFPT Γ-point phonons, permittivity and Born charges with their ground state (16 atoms, 40 k-points, further k-points of its own for the field's response): 3.3 min on 16 vCPUs (AMD EPYC).", "pydefect, finite-size charge corrections, 23 runs: 2 to 4 s each on 4 vCPUs, summing to 52 s.", "Its runs, timed or not, include those on the perfect crystal, and the semilocal search for the defect's structures."]}}